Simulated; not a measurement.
{"material": "amorphous SiO₂/largely crystalline HfO₂ with an oxide layer of Mg, at 3.6×10¹⁴ cations/cm²", "family": "thinner and thicker dipole layers between amorphous silica and largely crystalline hafnia", "design": {"dopant": "Mg", "codopant": null, "share": 50, "cations": 4}, "added_cations_1e14_per_cm2": {"Mg": 3.63}, "method": "Learned potentials made this structure. NEP89 quenched the two films, and PET-MAD relaxed them, and then, with every mass set to 25 u, melted the middle of the stack at 5000 K, held it at 3200 K for 4.5 ps, cooled it to 1400 K in 9 ps and then to 100 K, and relaxed it. r²SCAN at 500 eV (PAW, Γ point, dipole correction) then relaxed it for up to 12 steps, towards 0.12 eV/Å. Atoms tagged 0 stayed where the potentials put them, and those tagged 2 moved as one body. The undoped stacks' and crystalline oxides' values were calculated beforehand in the DFT code, with the same PAW files. A threshold shift is the vacuum step of a blank, which is the same stack with a layer of HfO₂, less this stack's. The blank's layer has as many cations as this one. What HSE06 adds to the blank is taken from a blank with eight. No cell was tested for whether bonds still join the silica to the hafnia.", "check_against_measurements": "At this dose the method failed its check. With La, Al and Y, mean shifts from the blank were 0.165 V off, where predicting no shift gives 0.166, though the three came out in the measured order. From the stack with no layer, which wasn't the check's zero, they were 0.05 V off. The measured values were interpolated or scaled from other doses, and the other elements and quantities are unchecked at this one. Measured with Mg alone, in other stacks: −0.2 V (Ritzenthaler et al., ICICDT 2015) and −0.5 V (Sato et al., VLSI Symposium 2008), both at unknown doses.", "limits": "There is no silicon channel, gate metal or fixed charge, and the layer was put at the interface by hand. The potentials have no explicit long-range electrostatics. PET-MAD's energies favour large dipoles more than r²SCAN's do, so it probably exaggerates differences between layers. The slab's free faces can set its gap. The melt's height is fixed by an assumed volume for each oxide, which the added thickness mostly repeats.", "note": "This is one small glass. Its step scatters from glass to glass by 0.6 to 1.2 V, depending on the layer, so only the mean of many is a prediction. A state's shares are as the DFT code divides it among the atoms, and another division would give other shares.", "zero_of_the_shifts": "The blank only adds HfO₂ to HfO₂, which should shift nothing, yet its vacuum step lies 0.21 ± 0.05 V from that of the stack with no layer, for an unknown cause. So the zero of these shifts is unsure by about that much, and those from the blank were mostly more negative than the measured ones.", "threshold_shift_of_all_cells_V": {"mean": -0.235, "standard_error": 0.078, "cells": 127, "mean_from_the_stack_with_no_layer": -0.021}, "r2SCAN": {"vacuum_step_hafnia_less_silica_eV": -0.49, "slab_gap_eV": 4.366, "highest_filled_state_shares": {"Si": 0.0, "O": 0.95, "Hf": 0.04, "Mg": 0.0}, "lowest_empty_state_shares": {"Si": 0.0, "O": 0.38, "Hf": 0.62, "Mg": 0.0}, "threshold_shift_V": -0.911, "largest_force_left_eV_per_angstrom": 0.098, "dopants": {"Mg": {"effective_coordination_number": 4.65, "oxygen_bond_angstrom": 2.036, "share_of_its_oxygens_on_Si": 0.69, "share_of_its_oxygens_on_Hf": 0.62}}, "Si_O_Si_bridges": 41, "oxygens_on_one_Si": 14, "O_O_bonds": 0}, "structure_from_the_learned_potentials": {"cell_angstrom": [10.5, 10.5, 27.0], "elements": "Si O O Si Si Si Si O O Si Si O Si O O O O O O Si O O Si O O O O Si O Si O Si O O O O O O Si O O O Si O Si O Si Si O Si O Si Si O O Si O O O O O O O Si O Si O O O O O O O O O Hf Hf Hf O O O Hf O Hf O Hf O Hf Hf Hf O O O Hf O O Hf Hf O O Hf Hf O O O Hf O O Hf O O Hf O O O O O Hf Hf O O Hf O O Hf O O Hf Hf O O O O O O O O O O O Hf O O O O Mg Mg O Mg O Mg O", "tags": "00011000001101010111011001100101111101110100111110001101111001001010101012121222221222212211211211212121112211121121212211221222211121121121112211111111", "positions_angstrom": [[0.76, 0.581, 5.776], [4.452, 4.374, 7.942], [8.65, 3.185, 6.665], [3.365, 3.453, 11.774], [9.776, 4.274, 10.423], [4.683, 7.5, 6.476], [5.706, 1.906, 5.869], [0.191, 9.733, 6.483], [2.17, 0.05, 5.124], [8.631, 1.666, 6.076], [6.497, 7.284, 10.524], [4.919, 7.273, 10.15], [9.533, 9.768, 7.625], [4.058, 8.133, 13.498], [4.379, 6.017, 5.863], [10.023, 2.686, 10.655], [1.183, 1.844, 6.701], [1.617, 10.374, 10.228], [8.402, 4.588, 11.185], [9.006, 1.583, 11.25], [5.341, 3.475, 5.604], [5.794, 10.234, 9.21], [7.727, 5.266, 12.499], [3.704, 10.429, 7.379], [3.813, 7.754, 7.831], [3.322, 10.248, 12.038], [0.442, 5.324, 10.834], [9.352, 4.511, 7.269], [2.787, 3.875, 5.965], [3.908, 2.622, 14.54], [4.206, 8.718, 5.485], [4.526, 8.03, 15.024], [9.992, 9.789, 9.16], [7.206, 4.101, 13.529], [2.089, 2.857, 17.5], [5.94, 0.457, 11.921], [7.197, 1.58, 5.326], [7.011, 8.78, 10.909], [3.333, 4.187, 9.04], [4.43, 3.143, 13.005], [8.646, 0.603, 7.318], [4.123, 3.68, 10.354], [1.56, 3.396, 6.913], [2.054, 3.38, 8.458], [3.53, 7.127, 9.379], [8.862, 6.088, 13.277], [1.712, 6.067, 11.511], [2.823, 0.725, 10.877], [2.461, 7.403, 10.699], [7.62, 7.162, 7.624], [9.89, 1.242, 5.083], [4.726, 0.668, 8.409], [6.648, 10.348, 10.599], [2.415, 2.164, 11.568], [8.622, 8.436, 7.621], [0.171, 9.75, 10.605], [7.252, 6.797, 9.168], [3.788, 1.172, 9.631], [2.678, 4.867, 12.013], [9.582, 4.357, 8.865], [0.354, 4.46, 6.634], [0.061, 8.431, 11.483], [4.675, 0.869, 5.149], [4.265, 4.461, 6.318], [8.29, 2.093, 12.568], [3.661, 10.243, 5.754], [2.795, 5.695, 9.182], [8.454, 5.859, 7.04], [1.37, 6.772, 12.909], [5.608, 1.663, 7.486], [7.899, 0.871, 10.286], [6.298, 7.531, 6.737], [2.843, 5.428, 17.27], [6.564, 1.744, 21.915], [1.335, 7.799, 17.587], [5.126, 1.743, 20.389], [7.664, 9.514, 15.304], [10.382, 5.238, 20.385], [6.238, 10.492, 20.102], [9.009, 5.237, 21.853], [3.712, 6.998, 19.91], [10.376, 1.742, 20.386], [3.204, 8.351, 15.967], [5.124, 8.744, 20.395], [3.71, 10.496, 19.907], [7.711, 10.491, 21.487], [8.97, 3.482, 19.902], [9.64, 7.005, 17.43], [7.714, 6.99, 21.487], [7.715, 3.487, 21.485], [5.678, 9.227, 14.991], [10.283, 7.388, 15.526], [3.753, 8.748, 21.867], [8.958, 3.831, 17.759], [5.208, 5.28, 18.293], [8.964, 6.992, 19.902], [8.532, 2.808, 14.632], [3.18, 7.2, 17.824], [1.312, 8.743, 21.914], [10.34, 5.254, 18.257], [2.461, 6.992, 21.492], [9.009, 0.072, 17.828], [6.247, 3.491, 20.094], [7.808, 7.988, 16.65], [10.024, 0.365, 11.653], [3.773, 3.726, 17.756], [0.998, 3.49, 20.094], [6.57, 5.238, 21.915], [1.188, 9.045, 15.962], [7.153, 0.138, 17.137], [2.334, 2.706, 14.598], [2.463, 3.49, 21.488], [5.069, 2.0, 18.128], [9.802, 8.815, 18.322], [0.99, 6.992, 20.101], [9.896, 3.677, 15.984], [0.988, 10.493, 20.101], [6.28, 6.798, 17.445], [2.459, 10.494, 21.491], [9.005, 8.742, 21.857], [6.656, 6.295, 11.805], [1.002, 2.219, 16.022], [3.754, 1.743, 21.863], [3.72, 3.489, 19.906], [5.974, 1.645, 16.41], [6.239, 6.993, 20.103], [1.318, 5.24, 21.914], [10.375, 8.743, 20.387], [5.13, 5.24, 20.39], [5.21, 6.753, 15.764], [7.292, 1.163, 14.705], [9.581, 10.071, 15.964], [8.961, 10.493, 19.9], [7.482, 2.957, 16.526], [1.541, 0.374, 16.417], [6.565, 8.742, 21.917], [4.693, 1.195, 14.613], [9.884, 1.849, 18.072], [1.312, 1.746, 21.916], [5.05, 8.22, 18.17], [10.084, 7.606, 13.465], [1.023, 9.218, 13.942], [3.758, 5.241, 21.859], [9.004, 1.737, 21.86], [7.989, 5.608, 17.49], [10.088, 0.058, 13.633], [4.8, 10.073, 13.286], [4.636, 3.33, 15.824], [6.337, 2.106, 12.9], [8.681, 9.095, 13.655], [2.393, 8.551, 12.545], [10.189, 1.773, 14.41]]}, "structure_after_r2SCAN": {"cell_angstrom": [10.5, 10.5, 27.0], "elements": "Si O O Si Si Si Si O O Si Si O Si O O O O O O Si O O Si O O O O Si O Si O Si O O O O O O Si O O O Si O Si O Si Si O Si O Si Si O O Si O O O O O O O Si O Si O O O O O O O O O Hf Hf Hf O O O Hf O Hf O Hf O Hf Hf Hf O O O Hf O O Hf Hf O O Hf Hf O O O Hf O O Hf O O Hf O O O O O Hf Hf O O Hf O O Hf O O Hf Hf O O O O O O O O O O O Hf O O O O Mg Mg O Mg O Mg O", "tags": "00011000001101010111011001100101111101110100111110001101111001001010101012121222221222212211211211212121112211121121212211221222211121121121112211111111", "positions_angstrom": [[0.76, 0.581, 5.776], [4.452, 4.374, 7.942], [8.65, 3.185, 6.665], [3.387, 3.617, 11.767], [9.808, 4.421, 10.423], [4.683, 7.5, 6.476], [5.706, 1.906, 5.869], [0.191, 9.733, 6.483], [2.17, 0.05, 5.124], [8.631, 1.666, 6.076], [6.502, 7.435, 10.506], [4.924, 7.408, 10.14], [9.533, 9.768, 7.625], [4.141, 8.365, 13.458], [4.379, 6.017, 5.863], [10.084, 2.849, 10.708], [1.183, 1.844, 6.701], [1.599, 10.577, 10.19], [8.457, 4.816, 11.18], [9.035, 1.743, 11.241], [5.341, 3.475, 5.604], [5.808, 10.295, 9.234], [7.783, 5.519, 12.477], [3.704, 10.429, 7.379], [3.813, 7.754, 7.831], [3.347, 10.408, 11.98], [0.472, 5.481, 10.792], [9.352, 4.511, 7.269], [2.787, 3.875, 5.965], [3.997, 2.953, 14.506], [4.206, 8.718, 5.485], [4.632, 8.366, 14.973], [10.0, 9.836, 9.151], [7.264, 4.369, 13.508], [2.219, 3.279, 17.415], [5.997, 0.653, 11.899], [7.197, 1.58, 5.326], [7.059, 8.917, 10.893], [3.32, 4.228, 9.029], [4.512, 3.372, 12.946], [8.646, 0.603, 7.318], [4.139, 3.791, 10.345], [1.56, 3.396, 6.913], [2.054, 3.38, 8.458], [3.538, 7.178, 9.381], [8.901, 6.376, 13.244], [1.71, 6.224, 11.519], [2.829, 0.89, 10.841], [2.472, 7.508, 10.662], [7.62, 7.162, 7.624], [9.89, 1.242, 5.083], [4.726, 0.668, 8.409], [6.694, 10.491, 10.599], [2.445, 2.319, 11.562], [8.622, 8.436, 7.621], [0.183, 9.909, 10.594], [7.246, 6.864, 9.175], [3.798, 1.279, 9.583], [2.685, 5.024, 12.003], [9.582, 4.357, 8.865], [0.354, 4.46, 6.634], [0.112, 8.593, 11.473], [4.675, 0.869, 5.149], [4.265, 4.461, 6.318], [8.317, 2.313, 12.528], [3.661, 10.243, 5.754], [2.811, 5.746, 9.163], [8.454, 5.859, 7.04], [1.396, 6.958, 12.91], [5.608, 1.663, 7.486], [7.944, 1.011, 10.26], [6.298, 7.531, 6.737], [2.93, 5.865, 17.134], [6.667, 2.275, 21.822], [1.47, 8.206, 17.512], [5.229, 2.274, 20.296], [7.742, 9.929, 15.238], [10.485, 5.769, 20.292], [6.342, 11.022, 20.009], [9.112, 5.768, 21.76], [3.816, 7.529, 19.816], [10.479, 2.273, 20.293], [3.323, 8.782, 15.892], [5.227, 9.275, 20.301], [3.814, 11.027, 19.813], [7.815, 11.022, 21.394], [9.074, 4.013, 19.808], [9.741, 7.481, 17.412], [7.817, 7.521, 21.394], [7.818, 4.018, 21.392], [5.783, 9.556, 14.878], [10.36, 7.79, 15.508], [3.856, 9.279, 21.774], [9.063, 4.31, 17.666], [5.262, 5.799, 18.219], [9.068, 7.523, 19.809], [8.624, 3.158, 14.58], [3.32, 7.618, 17.727], [1.415, 9.274, 21.821], [10.453, 5.724, 18.168], [2.565, 7.523, 21.398], [9.132, 0.559, 17.731], [6.35, 4.022, 20.0], [7.923, 8.462, 16.64], [10.04, 0.52, 11.644], [3.874, 4.199, 17.661], [1.101, 4.021, 20.001], [6.673, 5.77, 21.821], [1.307, 9.444, 15.905], [7.259, 0.56, 17.099], [2.427, 3.092, 14.53], [2.566, 4.021, 21.395], [5.193, 2.496, 18.086], [9.984, 9.339, 18.217], [1.094, 7.523, 20.008], [9.98, 4.109, 15.884], [1.092, 11.024, 20.007], [6.408, 7.302, 17.446], [2.562, 11.024, 21.398], [9.108, 9.273, 21.764], [6.657, 6.479, 11.803], [1.091, 2.654, 15.967], [3.858, 2.274, 21.77], [3.823, 4.02, 19.812], [6.064, 2.052, 16.39], [6.342, 7.524, 20.01], [1.421, 5.771, 21.821], [10.479, 9.274, 20.294], [5.234, 5.771, 20.297], [5.306, 7.142, 15.789], [7.348, 1.516, 14.676], [9.669, 10.532, 15.854], [9.064, 11.024, 19.807], [7.594, 3.347, 16.472], [1.629, 0.793, 16.304], [6.668, 9.272, 21.824], [4.744, 1.508, 14.615], [10.02, 2.336, 17.969], [1.415, 2.277, 21.822], [5.162, 8.74, 18.084], [10.134, 7.892, 13.459], [1.123, 9.498, 13.885], [3.861, 5.772, 21.766], [9.108, 2.268, 21.766], [8.08, 6.068, 17.465], [10.211, 0.386, 13.664], [4.807, 10.349, 13.245], [4.741, 3.72, 15.742], [6.396, 2.314, 12.897], [8.778, 9.414, 13.633], [2.458, 8.713, 12.523], [10.294, 2.167, 14.32]]}, "run_times": ["melt and quench of 2 cells with the learned potential PET-MAD, 64 runs (152 atoms): 2,771 to 5,399 s each on 4 vCPUs (AMD EPYC, Intel Xeon).", "r²SCAN relaxation, 128 runs (152 atoms): 72 to 537 s each on 16 vCPUs (AMD EPYC, Intel Xeon).", "HSE06 single point, 4 runs (152 atoms): 340 to 747 s each on 16 vCPUs (AMD EPYC, Intel Xeon)."]}